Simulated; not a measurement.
{"formula": "CaNi2Zn3", "space_group": "P6/mmm", "property": "orbital make-up of the electronic states", "method": {"name": "r²SCAN, with Löwdin's projections of the states", "program": "our DFT code", "known_error": "In our tests on 61 crystals, our DFT code and VASP agreed within 0.05 eV on a centre and 1 point on a share nine times in ten, but another choice of orbitals often changes a share by 10 to 60% of itself, and typically moves a centre by 0.1 eV, or by 0.3 for an early metal's d and 0.7 for a metal's p."}, "notes": ["Our DFT code projects the states on free atoms' orbitals, made orthogonal by Löwdin's method, and our own script averages over energy, so counts and shares are approximate.", "A shell's centre is the mean energy of the middle 80% of its filled states, over all its element's atoms, and its marks are the means around their 10% and 90% points. Its count includes its share of the bonds, so a formally empty shell has one too.", "In our tests against measurement (in arXiv:1505.05245 and arXiv:2007.11150), r²SCAN put the d states of Zn and Cd 1.6 to 3.2 eV too high.", "Energies are from the Fermi level, and states are counted down to −12 eV, or −17 for Zn 3d. A shell may have gaps between its marks, so its centre is a mean and needn't be a level. Weight in a distant band can pull a mark far out, and the centre too.", "Densities of states are of both spins, and are converged to about 5%, except beside narrow peaks and in dips. Those at the Fermi level are averaged over about 0.1 eV, so beside a steep edge they take in its tail.", "The empty d shell of Ca is projected on for the shares, and not for the counts.", "The d shell of Ca is wide enough to take in part of the neighbours' states, so its weight at the Fermi level can be too high."], "caution": "Some of these results are doubtful; see the notes after them.", "structure": {"cell": {"a": 8.886, "c": 4.047}, "sites": [["Ca", "1a", 0, 0, 0], ["Ca", "2d", "1/3", "2/3", 0.5], ["Ni", "6l", 0.1817, 0.3634, 0], ["Zn", "3f", 0.5, 0, 0], ["Zn", "6k", 0.2912, 0, 0.5]], "relaxed_in": "r²SCAN", "starting_structure": "a calculated one from the Materials Project"}, "values": {"filled_shells": {"Ni 3d": {"electrons_per_atom": 9.1, "centre_eV": -1.81, "lower_mark_eV": -2.9, "upper_mark_eV": -1.1}, "Zn 3d": {"electrons_per_atom": 10.0, "centre_eV": -7.5, "lower_mark_eV": -7.9, "upper_mark_eV": -7.0}}, "states_at_the_fermi_level_per_eV_per_atom": 0.5, "mean_states_per_eV_per_atom_in_ranges_from_the_fermi_level": {"−1.5 to 0 eV": 0.85, "−0.3 to 0 eV": 0.41, "0 to 0.3 eV": 0.56, "0 to 1.5 eV": 0.43}, "shares_at_the_fermi_level_percent": {"Ni 3d": 38, "Ca 3d": 12, "Zn 3d": 1, "the rest": 49}, "states_at_the_fermi_level_per_eV_per_atom_of_its_element": {"Ca 3d": 0.36, "Ni 3d": 0.57, "Zn 3d": 0.013}}, "ground_state": {"method": "r²SCAN", "program": "our DFT code", "energy_above_hull_meV_per_atom": 0, "magnetic_order": "none"}, "notes_on_the_results": {"notes": ["Within 1.5 eV of the Fermi level the density of states, per eV and atom and averaged over about 0.1 eV, is highest (2.90) at the lower end of that range. Within 1.5 eV of the Fermi level it is lowest (0.30) at +1.40 eV.", "The rest of the states lies in shells that aren't named, such as most elements' outer s, or in no orbital, as between the atoms. At the Fermi level it is so large that the named shells are a poor description. Most metals' empty p shells aren't projected on, so their neighbours' counts and shares take in part of that weight."]}, "run_times": {"this_property": ["Our DFT code, r²SCAN single point with density of states, 2 runs (18 atoms, 225 k-points, 1,296-point k-mesh for the density of states): 26 to 29 s each on 16 vCPUs (AMD EPYC).", "Of these, the runs added for the analysis of the shells (methods run: r²SCAN) used 6.9 vCPU-minutes.", "Of these, the runs added for the analysis of the Fermi level (methods run: r²SCAN) used 7.7 vCPU-minutes.", "A calculation may also rest on runs that weren't added for it."]}}